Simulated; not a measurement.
{"title": "Diffusion of N through AuAl₂, as an interstitial", "series": ["Light impurities in AuAl₂, between the sites", "N in intermetallic compounds, between the sites"], "method": "Plane-wave PAW DFT in VASP 6.6.1, in a neutral periodic cell of the ideal crystal, of fixed size, with no spin–orbit coupling. The supercells have no spin, though PBEsol tested the guest's main structures for a moment. The learned potentials PET-MAD-S 1.6 and PET-OMat-S 1.0 proposed structures and shaped the optimiser's steps, and give none of the values. r²SCAN relaxed them with quicker settings: a coarse 2×2×2 k-mesh, a smearing of 0.2 eV, a cutoff of 400 eV, and softer PAW datasets, some with fewer semicore shells. Those also gave the guest's force constants, by central differences with the host held still. Its final energies are single points at 500 eV, with the recommended or harder datasets, on a 5×5×5 mesh in the coarse mesh's density (Harris's energy), extrapolated from a smearing of 0.1 eV to none. For those each structure was given any symmetry that it had within 0.1 Å, and stretched to those datasets' lattice, which was relaxed at 800 eV. r²SCAN+rVV10, PBEsol and RPBE gave single points at those structures on the coarse mesh, stretched to each one's own lattice (for r²SCAN+rVV10 only to first order, by the pressure), and take r²SCAN's correction for the mesh and its force constants. Each relaxed its own gases and elements.", "search": "Between them the potentials found 16 forms and tried 113 paths. r²SCAN's runs on those that could matter numbered 26 for single points, 4 for relaxations and 5 for searches for saddles. Each new saddle that converged was followed down to its ends. Twenty random cases were searched again, harder and from another seed but with the same potentials. They gave no path that was over 0.02 eV (1%) lower. The guest may push out a host atom that stays near, but the crystal has no other defect. In a real film, grain boundaries are often much faster than the lattice.", "definitions": "A migration barrier is the highest saddle of the lowest path found on which the guest can travel without end in those directions, over its lowest form. Directions are on the conventional cell's three axes. The diffusivity is a lone interstitial's, from harmonic transition-state theory for each hop found, summed over the crystal's network of them. It counts only the guest's own vibrations, and leaves out the host's, tunnelling, recrossing, expansion, melting and changes of phase. The theory fails where a barrier is under a few kT, and an error of 0.1 eV is 0.75 decades at 400 °C. The activation energy and D₀ are those of the tangent to ln D against 1/kT. The permeability is the interstitials' steady flux times a film's thickness, with 1 bar of each named gas on one side and no guest on the other. It assumes a dilute solution, surfaces in equilibrium with the gases, and that no compound of the guest forms, so under a reactive gas it's only a coefficient, to be scaled down to the guest's real activity. A relaxation volume is the defect's swelling of the crystal at a fixed shape: the rise in the cell's pressure times its volume, over the bulk modulus for an even scaling of the perfect crystal. A free crystal's can differ much where the crystal is anisotropic or its atoms shift under pressure, and a small one even in sign. The strain energy is roughly what the even swelling would release, and hasn't been taken off.", "known_errors": "The main method was set against measurements of B, C, N or O in compounds: 1 of its activation energies was off by 8% (0.17 eV too high). That had too few cases for a verdict. Any other quantity here is unchecked. In tests, a still finer mesh moved barriers by up to 0.04 eV (3%) in eight cases, harder datasets at 600 eV by up to 0.01 eV (1%) in six, and a self-consistent density by as much in five. The fine mesh's own correction can be 0.2 eV (about 10%), so the path that the coarse one chose may not be quite the lowest. The cell's size wasn't tested. Relaxation volumes come from the coarse mesh, and were up to 12% off for five interstitials, and probably about 20% for copper's vacancy, though one doubtful test gave 50%. A hop that seemed to lie well under the highest had only one single point, which can miss its top.", "host": {"name": "AuAl₂", "structure": "fluorite", "space_group": "Fm-3m (225)", "r²SCAN lattice constants, Å": [6.005, 6.005, 6.005], "r²SCAN bulk modulus, under a uniform stretch with no relaxation, GPa": 119, "supercell": "96 sites, about 12 Å or more from their images", "formation energy, eV per atom": {"r²SCAN": -0.49, "r²SCAN+rVV10": -0.47, "PBEsol": -0.46, "RPBE": -0.42}, "r²SCAN mean Bader charges, e": {"Au": -3.61, "Al": 1.81}}, "traps": "In r²SCAN, the Al vacancy binds this guest by 1.33 eV. That vacancy isn't a plain one: with the guest a host atom takes another element's site. In r²SCAN, the Au vacancy binds this guest by 2.46 eV. Such traps lower the effective diffusivity, but not the steady permeation by interstitials.", "values": {"migration barrier in all three dimensions, eV": {"static": {"r²SCAN": 0.41, "r²SCAN+rVV10": 0.41, "PBEsol": 0.36, "RPBE": 0.32}, "with zero-point energies": {"r²SCAN": 0.39, "r²SCAN+rVV10": 0.39, "PBEsol": 0.34, "RPBE": 0.3}}, "agreement": "r²SCAN, r²SCAN+rVV10, PBEsol and RPBE put the lowest static barrier from 0.32 to 0.41 eV, a spread of 22% of r²SCAN's value.", "diffusivity": {"log₁₀ D, with D in m²/s": {"100 °C": {"r²SCAN": -12.1, "r²SCAN+rVV10": -12.1, "PBEsol": -11.5, "RPBE": -11.4}, "400 °C": {"r²SCAN": -9.8, "r²SCAN+rVV10": -9.8, "PBEsol": -9.5, "RPBE": -9.5}, "800 °C": {"r²SCAN": -8.8, "r²SCAN+rVV10": -8.7, "PBEsol": -8.6, "RPBE": -8.6}}, "activation energy at 400 °C, eV": {"r²SCAN": 0.37, "r²SCAN+rVV10": 0.37, "PBEsol": 0.33, "RPBE": 0.32}, "log₁₀ D₀ at 400 °C, with D₀ in m²/s": {"r²SCAN": -7.0, "r²SCAN+rVV10": -7.0, "PBEsol": -7.0, "RPBE": -7.1}}, "log₁₀ of the permeability, in atoms m⁻¹ s⁻¹": {"under N₂": {"100 °C": {"r²SCAN": -5.4, "r²SCAN+rVV10": -4.2, "PBEsol": -3.9, "RPBE": -8.9}, "400 °C": {"r²SCAN": 5.1, "r²SCAN+rVV10": 5.8, "PBEsol": 6.0, "RPBE": 3.2}, "800 °C": {"r²SCAN": 10.1, "r²SCAN+rVV10": 10.6, "PBEsol": 10.7, "RPBE": 8.9}}, "under NH₃ and H₂": {"100 °C": {"r²SCAN": -8.7, "r²SCAN+rVV10": -7.5, "PBEsol": -10.4, "RPBE": -10.0}, "400 °C": {"r²SCAN": 5.9, "r²SCAN+rVV10": 6.6, "PBEsol": 4.9, "RPBE": 5.2}, "800 °C": {"r²SCAN": 12.9, "r²SCAN+rVV10": 13.3, "PBEsol": 12.3, "RPBE": 12.4}}}}, "the lowest form, in r²SCAN": {"form": "The guest lies 1.64 Å from the nearest site, which is one of Au.", "guest's nearest atoms' distances, Å": {"Al": [2.0, 2.0, 2.0, 2.0], "Au": [2.21]}, "guest's Bader charge, e": -2.25, "guest's Bader volume, Å³": 15.7, "quanta of the guest's vibrations, meV": [53, 54, 54], "relaxation volume, Å³": 6.9, "strain energy of the fixed cell, eV": 0.01, "atoms around the guest (x y z from it, Å)": "Al 1.41 -0.01 1.41; Al -1.41 -0.01 1.41; Al 1.41 -0.01 -1.41; Al -1.41 -0.01 -1.41; Au 0.00 2.21 0.00; Au 0.00 -1.41 -3.05; Au 0.00 -1.41 3.05; Au -3.05 -1.41 0.00; Au 3.05 -1.41 0.00"}, "the highest saddle for travel in all three dimensions, in r²SCAN": {"on a hop in which": "the guest moves 0.96 Å", "form": "The guest lies 1.53 Å from the nearest site, which is one of Al.", "guest's nearest atoms' distances, Å": {"Al": [1.8, 1.84], "Au": [2.23]}, "guest's Bader charge, e": -1.83, "guest's Bader volume, Å³": 15.2, "quanta of the guest's vibrations across the path, meV": [37, 88], "relaxation volume, Å³": 8.4, "strain energy of the fixed cell, eV": 0.02, "atoms around the guest (x y z from it, Å)": "Al -0.07 -1.59 -0.84; Al -0.16 1.71 -0.66; Au -1.99 0.21 0.97; Al -0.19 -1.27 2.20; Au 1.37 0.14 -2.28; Al -0.26 1.70 2.37; Al 2.83 -1.39 -0.68; Au 1.30 -2.94 0.83; Al 2.80 1.68 -0.68"}, "path": {"about": "These hops can be repeated without end, with any steps between forms that differ by under 0.35 Å, which are taken to have no barrier and aren't listed. Energies here are r²SCAN's with the quicker settings, which can be 0.1 eV or more off, over form A, which is the lowest. A form with no energy wasn't fully relaxed in DFT, and its shape may be a learned potential's.", "forms": {"A": {"energy, eV": 0.0, "form": "The guest lies 1.64 Å from the nearest site, which is one of Au.", "guest's nearest atoms' distances, Å": {"Al": [2.0, 2.0, 2.0, 2.0], "Au": [2.21]}}, "B": {"energy, eV": 0.09, "form": "The guest lies 1.51 Å from the nearest site, which is one of Al.", "guest's nearest atoms' distances, Å": {"Al": [1.83, 1.93, 1.93], "Au": [2.19]}}, "C": {"energy, eV": 0.26, "form": "The guest lies 1.53 Å from the nearest site, which is one of Al.", "guest's nearest atoms' distances, Å": {"Al": [1.77, 1.77]}}}, "hops": [{"from": "A", "to": "B", "in which": "the guest moves 0.62 Å", "top, eV": 0.12}, {"from": "B", "to": "C", "in which": "the guest moves 0.96 Å", "top, eV": 0.36}, {"from": "C", "to": "B", "in which": "the guest moves 0.96 Å", "top, eV": 0.36}, {"from": "B", "to": "A", "in which": "the guest moves 0.62 Å", "top, eV": 0.12}]}, "run_times": ["a perfect crystal, relaxed in r²SCAN in VASP, 4 runs (1 to 3 atoms): 50 to 234 s each on 32 vCPUs (AMD EPYC, Intel Xeon).", "a perfect crystal, relaxed in PBEsol in VASP, 3 runs (1 to 3 atoms): 27 to 57 s each on 32 vCPUs (AMD EPYC).", "a perfect crystal, relaxed in RPBE in VASP, 3 runs (1 to 3 atoms): 27 to 71 s each on 32 vCPUs (AMD EPYC).", "a perfect crystal, relaxed in r²SCAN+rVV10 in VASP, 3 runs (1 to 3 atoms): 52 to 129 s each on 32 vCPUs (AMD EPYC).", "a reference gas, relaxed in r²SCAN in VASP, with its vibrations, 3 runs (2 to 4 atoms): 197 to 542 s each on 16 vCPUs (AMD EPYC).", "a reference gas, relaxed in PBEsol in VASP, with its vibrations, 3 runs (2 to 4 atoms): 131 to 211 s each on 16 vCPUs (AMD EPYC).", "a reference gas, relaxed in RPBE in VASP, with its vibrations, 3 runs (2 to 4 atoms): 90 to 210 s each on 16 vCPUs (AMD EPYC).", "a reference gas, relaxed in r²SCAN+rVV10 in VASP, with its vibrations, 3 runs (2 to 4 atoms): 550 to 1,448 s each on 16 vCPUs (AMD EPYC).", "single points in r²SCAN and r²SCAN+rVV10 in VASP, with Bader charges by critic2, and r²SCAN's levels on the fine mesh, 6 runs (96 to 97 atoms): 1,192 to 6,237 s each on 32 vCPUs (AMD EPYC, Intel Xeon).", "a PBEsol single point in VASP, on the coarse mesh, 6 runs (96 to 97 atoms): 254 to 405 s each on 16 vCPUs (AMD EPYC, Intel Xeon).", "a RPBE single point in VASP, on the coarse mesh, 6 runs (96 to 97 atoms): 331 to 695 s each on 16 vCPUs (AMD EPYC).", "a search for forms and paths with the learned potential PET-MAD-S 1.6, which only proposes structures (97 atoms): 595 s on 8 vCPUs (Intel Xeon).", "a search for forms and paths with the learned potential PET-OMat-S 1.0, which only proposes structures (97 atoms): 521 s on 8 vCPUs (Intel Xeon).", "the choice of the next runs, with any further paths from the learned potential PET-MAD-S 1.6, 8 runs: 2 to 65 s each on 4 vCPUs (AMD EPYC, Intel Xeon).", "a r²SCAN single point in VASP, to screen a proposed structure, 26 runs (97 atoms): 267 to 629 s each on 16 vCPUs (AMD EPYC, Intel Xeon).", "a r²SCAN relaxation in VASP, with the guest's force constants, 4 runs (97 atoms): 1,195 to 1,484 s each on 32 vCPUs (AMD EPYC, Intel Xeon).", "a r²SCAN search for a saddle in VASP, with the guest's force constants and a descent to its ends, 5 runs (97 atoms): 1,376 to 2,605 s each on 32 vCPUs (AMD EPYC, Intel Xeon).", "PBEsol single points in VASP, with and without spin, 2 runs (97 atoms): 744 to 828 s each on 16 vCPUs (AMD EPYC, Intel Xeon)."]}